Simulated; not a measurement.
{"formula": "SrLa2Rh9", "space_group": "R-3m", "property": "Bader charges", "method": {"name": "r²SCAN, with Bader's analysis of the density", "program": "our DFT code", "known_error": "In our tests on over 100 crystals, our DFT code's and VASP's mean charges of an element differed by 0.01 e in the median, and by about 0.3 e at most, in perchlorates, where our DFT code's match a calculation with all the electrons."}, "notes": ["Sites are numbered by element in the order of the structure's list, and are given only where an element's atoms differ by 0.05 e or more.", "A Bader charge is not an oxidation state: in a salt it's usually smaller, and in an alloy it also counts how the atoms share the space.", "Our own script averages the atoms' charges, and gives any maximum of the density on a bond between two like atoms of a non-metal or metalloid to those atoms.", "Electrons between the atoms, as in an electride, count as an atom's unless the density has a maximum there."], "values": {"mean_charges_e": {"Sr": 1.36, "La": 1.43, "Rh": -0.47}, "charges_of_unlike_sites_e": {"Rh1": -0.66, "Rh2": -0.26, "Rh3": -0.51}, "mean_basin_volumes_Å3": {"Sr": 16.4, "La": 19.9, "Rh": 17.9}}, "structure": {"cell": {"a": 5.34, "c": 26.401}, "sites": [["Sr", "3a", 0, 0, 0], ["La", "6c", 0, 0, 0.1373], ["Rh", "3b", 0, 0, 0.5], ["Rh", "6c", 0, 0, 0.3319], ["Rh", "18h", 0.1652, 0.8348, 0.4141]], "relaxed_in": "r²SCAN", "starting_structure": "a calculated one from the Alexandria database"}, "ground_state": {"method": "r²SCAN", "program": "our DFT code", "energy_above_hull_meV_per_atom": 11, "magnetic_order": "none"}, "run_times": {"this_property": ["Our DFT code, r²SCAN single point with Bader charges (12 atoms, 500 k-points): 35 s on 4 vCPUs (AMD EPYC)."]}}